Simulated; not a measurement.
{"property": "capture of carriers at a defect's level", "host": "rutile TiO₂", "formula": "TiO2", "space_group": "P4_2/mnm", "defect": "Mn on a site of Ti", "symbol": "Mn_Ti", "level": "(+1/0)", "series": ["Capture at the levels of Mn_Ti in rutile TiO₂", "Capture at the (+1/0) level of Mn_Ti in rutile TiO₂, alone and with a neighbouring defect", "Capture at the (+1/0) level of defects on a site of Ti in rutile TiO₂", "Capture at the (+1/0) level of Mn on a cation's site, in several hosts"], "method": "Every value is calculated by DFT, and not measured, in our plane-wave PAW DFT code. Each is under its method's name: the screened hybrid HSE06; DD-r²SCAN, which is r²SCAN with a share of 1/ε∞ = 0.143 of unscreened exact exchange; the middle-range hybrid HISS; or plain r²SCAN, whose gap is too narrow. The cell has 144 sites, on r²SCAN's lattice, with one mean-value k-point and smooth cutoffs centred on 510 eV (HSE06 and HISS) and 540 eV (DD-r²SCAN and r²SCAN). Each charge's start came from a search of many sites, shapes and spins in r²SCAN and HSE06. HSE06 relaxed those starts. To find two states that a downhill path joins, one charge's structure is then given the other charge and relaxed. Each method relaxed both states at those spins, and followed each along the line through the minima, with closed shells kept unpolarised. Lower electronic states were searched for at both minima's structures, and not at the other points. The points take a looser SCF tolerance than the default, which moved a test's energy by under 0.2 meV. Where the carrier leaves its orbital on the defect, the difference of the two curves is extended as a straight line. Levels have Kumagai and Oba's correction (Phys. Rev. B 89, 195205), and count from that method's own band edges. The ions beyond the cell are added, as a second vibration that a point charge displaces, to the relaxation energies, Huang–Rhys factors, light, barriers and cross-sections. Cross-sections follow Alkauskas, Yan and Van de Walle (Phys. Rev. B 90, 075202), on each method's anharmonic curves. All take HSE06's electron–phonon coupling with the bands within 26 meV of the edge, uncorrected for the cell's charge, and a point charge's Sommerfeld factor at HSE06's harmonic mean mass. That analysis is by our own code. There is no spin–orbit coupling, dispersion term, vibrational entropy or narrowing of the gap by vibrations.", "lab_check": {"result": "This kind missed most of the marks that were set before it was compared with measurements. Only its levels passed. The figures are HSE06's, mostly for Si, Ge and GaN, and no gate oxide or silicon nitride was checked.", "levels": "Passed in HSE06 and DD-r²SCAN, and missed in the other two. 55 of 57 were found, and missed by 0.13 eV on average (10% of the gap), and by up to 0.67. DD-r²SCAN's missed by 0.13, HISS's by 0.18 and r²SCAN's by 0.28. Differences within a host missed by 0.14 eV, which is 90% of their mean size, though those over 0.2 eV had the right sign in 93% of pairs. The only three in oxides (Ga₂O₃ and ZnO) were all about 0.4 eV too shallow (34 to 71% of their depth). HSE06's gaps of GaN and AlN are 8% too narrow, and the other hybrids' 5 to 16% too wide. Oxides' gaps may be further off.", "relaxation_energies": "Missed. 20 were too large by 0.17 eV on average (53% of the measured mean), as an offset and not a factor, and the other hybrids' were larger still. In GaN about 0.07 eV of that comes from how the measured ones are defined. Changes within a host were good to 28%, and those over 0.1 eV had the right sign in 96% of pairs. Ten phonon energies were 37% too low, largely as they leave out the ions beyond the cell.", "light": "Missed. All 16 energies were too low, by 0.45 eV on average (17%; DD-r²SCAN's missed by 12% and HISS's by 11%) and by up to 1.3 in ZnO, though changes over 0.2 eV within a host all had the right sign. Ten widths in GaN were within 11% on average, but their order was unreliable.", "cross_sections": "Missed badly. 30 of 44 got a value. The 16 that release under three times their relaxation energy were off by a median factor of 10, and by up to 10⁵. The other 14 were off by a median factor of about 6,000, and by up to 10¹⁰ or more, nearly all too low, as were all 7 at attractive centres.", "barriers": "Missed. The cross-sections' own had a value for only 11, which missed by 0.02 eV on average, or as much as their size. Of the 16 classical barriers on the curves, 8 were under 0.1 eV, and the rest were 0.12 to 2.3 eV. So a high barrier or a small cross-section here doesn't show that the real capture is slow."}, "known_error": "A random sample, of 69 levels of 25 defects, was repeated in HSE06 in a cell about twice as large, at one k-point. In gaps over 2 eV the levels moved by 0.3% of the gap on average, the relaxation energies by 1.5% of their mean and the barriers by 5% of theirs. In narrower gaps those were 1.3%, 7% and 27%, the last mostly in a few cases. Cross-sections typically moved under twofold, but at worst by over 10⁵ (in Ge). By the later, fuller set of those repeats, about one in nine distances between the minima, and one in seven Huang–Rhys factors, moved by 10% or more. Searching 26 crossings in all coordinates changed their barriers by about 20% of their mean, and lowered 5 by over 0.1 eV. In a small cell, VASP's HSE06 repeated 172 sums of the two relaxation energies to 0.3% of their mean in the wider gaps, and to 0.5% in the narrower. In one more it ended in another electronic state, and was 55% higher. A barrier that rests on an extended curve is rough. Searching 47 defects again, with three times the random moves, found a state that was over 0.1 eV lower at 5 of their 154 stable charges (3%), all in oxides.", "definitions": "Q is the mass-weighted distance along the straight line from the higher charge's minimum (x = 0) to the lower's (x = 1). A charge's relaxation energy is its energy at the other's structure above its own minimum. Its phonon energy is from the cell's curvature along Q about that minimum, and its Huang–Rhys factor counts the phonons in its relaxation. A barrier on the curves is the least classical energy at which the two states meet, with the carrier at its band's edge. Tunnelling or a crossing off the line can make a real activation energy far lower, and a repulsive centre's field adds to it. Marcus's is (released − λ)²/4λ, for the mean relaxation energy λ, where the two are within twofold. A capture is inverted if it releases more than the final charge's relaxation energy. Light's energies are vertical ones, between the level and that band's edge. They're given where they lie in the gap and both charges keep the carrier on the defect, and don't show that it glows. A width is at half height, for a Gaussian. It takes one vibration along the line for all those in the cell, and so is narrower than they would give wherever soft and stiff ones both take part. A cross-section is for direct capture by many phonons alone, into one final structure, and is the coefficient over √(3kT/m), with the density-of-states mass. It leaves out capture through excited or hydrogen-like states, other vibrations, Auger capture and light, so a real one can be far larger. The carrier is taken to be in its band, though many oxides trap holes by themselves. A host's atom between the sites, with an empty site beside it, has sometimes just swung aside by about 1 Å, with its bonds whole. A small v is a vacancy.", "notes_with_values_in_HSE06_unless_they_name_another_method": ["This host has a very soft polar vibration, so its values depend more than most on the cell and the lattice.", "In this host HSE06 traps a hole with no defect, about 0.23 eV from its band's edge, and an electron about 0.21 eV from its own. So a defect binds one only by as much as its level is deeper than that.", "Some of these results are doubtful; see the notes after them."], "band_gap_eV": {"HSE06": 3.42, "DD-r²SCAN": 3.47, "HISS": 4.16, "r²SCAN": 2.22}, "level_above_valence_band_eV": {"HSE06": 0.29, "DD-r²SCAN": 0.36, "HISS": 0.79}, "distance_between_the_minima_u½Å": {"HSE06": 3.65, "DD-r²SCAN": 3.64, "HISS": 2.82}, "longest_move_of_an_atom_Å": {"HSE06": 0.25, "DD-r²SCAN": 0.25, "HISS": 0.22}, "part_of_each_relaxation_energy_from_ions_beyond_the_cell_eV": 0.26, "states": [{"charge": 1, "net_spin_μB": 4, "structure_in_HSE06": "One Mn lies on a 6-fold site of Ti, with 6 O at 1.86 to 1.96 Å.", "relaxation_is_a_rough_one_from_an_extended_curve_in": "HSE06, DD-r²SCAN and HISS", "relaxation_energy_eV": {"HSE06": 1.03, "DD-r²SCAN": 0.98, "HISS": 1.38}, "phonon_energy_meV": {"HSE06": 25, "DD-r²SCAN": 25, "HISS": 36}, "Huang_Rhys_factor": {"HSE06": 34.0, "DD-r²SCAN": 32.0, "HISS": 34.0}}, {"charge": 0, "net_spin_μB": 3, "structure_in_HSE06": "One Mn lies on a 6-fold site of Ti, with 6 O at 1.90 to 1.93 Å.", "relaxation_energy_eV": {"HSE06": 1.17, "DD-r²SCAN": 1.16, "HISS": 1.36}, "phonon_energy_meV": {"HSE06": 27, "DD-r²SCAN": 27, "HISS": 37}, "Huang_Rhys_factor": {"HSE06": 36.0, "DD-r²SCAN": 36.0, "HISS": 33.0}}], "electron_capture": {"reaction": "Mn_Ti(+1) + e⁻ → Mn_Ti(0)", "centre": "attractive", "energy_released_eV": {"HSE06": 3.13, "DD-r²SCAN": 3.11, "HISS": 3.36}, "Marcus's_barrier_eV": {"HSE06": 0.93, "DD-r²SCAN": 0.98, "HISS": 0.73}, "emitted_light_eV": {"HSE06": 1.95, "DD-r²SCAN": 1.96, "HISS": 2.0}, "its_width_at_0_K_eV": {"HSE06": 0.49, "DD-r²SCAN": 0.49, "HISS": 0.56}, "doubts_on_the_cross_section": "The coupling along the line is very weak, as it is where symmetry forbids it, so other vibrations, or a band just past the edge, may carry the capture. An attractive centre often captures much faster through its hydrogen-like states.", "direct_multiphonon_cross_section_at_300_K_cm²": {"HSE06": "under 1e-24", "DD-r²SCAN": "under 1e-24", "HISS": "under 1e-24"}, "in_HSE06": {"coupling_eV_per_u½Å": 0.0012, "coupling_taken_at": "Mn_Ti(+1)", "Sommerfeld_factor_at_300_K": 1.1}}, "hole_capture": {"reaction": "Mn_Ti(0) + h⁺ → Mn_Ti(+1)", "centre": "neutral", "energy_released_eV": {"HSE06": 0.29, "DD-r²SCAN": 0.36, "HISS": 0.79}, "barrier_rests_on_an_extended_curve_in": "HSE06, DD-r²SCAN and HISS", "barrier_on_the_curves_eV": {"HISS": 0.07}, "Marcus's_barrier_eV": {"HSE06": 0.15, "DD-r²SCAN": 0.12, "HISS": 0.06}, "absorbed_light_that_frees_the_carrier_eV": {"HSE06": 1.46, "DD-r²SCAN": 1.52, "HISS": 2.16}, "direct_multiphonon_cross_section_at_300_K_cm²": {"HSE06": 6.7e-16, "DD-r²SCAN": 3.2e-15, "HISS": 9.5e-15}, "its_range_among_the_hybrids_in_decades": 1.2, "in_HSE06": {"coupling_eV_per_u½Å": 0.072, "coupling_taken_at": "Mn_Ti(+1)", "Sommerfeld_factor_at_300_K": 1.0, "coefficient_at_300_K_cm³_per_s": 4.8e-09, "cross_section_cm²": {"150 K": 4.8e-17, "450 K": 2.1e-15}, "its_activation_energy_near_300_K_eV": 0.08}}, "agreement_between_methods": {"the_level_lies": {"in the gap's lower half": "HSE06, DD-r²SCAN and HISS"}, "the_lower_barrier_on_the_curves_is": {"the hole's": "HSE06, DD-r²SCAN and HISS"}, "the_electron's_capture_is": {"inverted": "HSE06, DD-r²SCAN and HISS"}, "the_hole's_capture_is": {"not inverted": "HSE06, DD-r²SCAN and HISS"}, "range_of_λ_among_the_hybrids_as_percent_of_its_mean": 26}, "atoms_in_HSE06": {"orbital_that_takes_the_carrier": "By Löwdin's projections at x = 0.5 and one k-point, which can make like atoms differ, it has 58% on O6 (mostly p), and 3% on the half of the atoms that is furthest from the defect.", "bonds_and_near_distances_that_change_most_Å_from_+1_to_0": ["O6–Ti3 2.190 → 1.896", "Ti3–O9 1.808 → 2.018", "O8–Ti4 1.920 → 2.106", "O9–Ti4 2.052 → 1.893", "Ti2–O6 2.190 → 2.056", "O7–Ti1 2.076 → 1.966"], "columns": "atom | place at x = 0, in Å from the defect's middle | move to x = 1, in Å | moments at x = 0 and 1, in μB | Bader charges likewise", "nearest_atoms": ["Mn1 | 0.00 0.00 0.00 | 0.08 0.08 0.00 | 2.77 2.83 | 2.09 2.10", "O1 | -1.31 -1.31 0.00 | 0.02 0.02 0.01 | 0.02 0.01 | -1.17 -1.18", "O2 | 0.93 -0.81 -1.42 | 0.01 0.00 -0.01 | 0.06 0.02 | -1.15 -1.16", "O3 | -0.81 0.94 -1.42 | 0.01 0.01 -0.01 | 0.06 0.02 | -1.16 -1.17", "O4 | 0.93 -0.82 1.42 | 0.01 0.01 0.01 | 0.06 0.02 | -1.16 -1.17", "O5 | -0.81 0.94 1.43 | 0.01 0.01 0.01 | 0.06 0.02 | -1.15 -1.17", "O6 | 1.39 1.39 0.00 | 0.05 0.04 -0.01 | 0.81 0.01 | -0.74 -1.17", "Ti1 | 0.17 0.09 -2.92 | -0.05 -0.10 0.00 | 0.01 0.01 | 2.46 2.46", "O7 | -1.34 -1.33 -2.95 | 0.01 0.00 0.00 | 0.00 0.00 | -1.21 -1.23", "Ti2 | 2.46 2.48 1.56 | -0.02 -0.09 -0.06 | 0.00 0.00 | 2.44 2.45", "Ti3 | 2.48 2.47 -1.56 | -0.16 -0.13 0.14 | 0.00 0.01 | 2.44 2.45", "O8 | 6.08 6.08 -2.95 | 0.01 0.01 0.01 | 0.00 0.00 | -1.23 -1.22", "O9 | 3.27 3.27 -2.97 | -0.02 -0.01 0.02 | 0.00 0.00 | -1.20 -1.23", "Ti4 | 4.77 4.67 -2.97 | -0.16 -0.09 0.04 | 0.00 0.00 | 2.46 2.45"]}, "curves_in_HSE06": {"columns": "x | Q in u½Å | the cell's energy in eV above its own minimum, of Mn_Ti(+1) | of Mn_Ti(0). Brackets mark a point that the curve leaves out, as one charge's electrons are changing their state there or before it, and a dash one that wasn't obtained.", "points": ["-1.33 | -4.84 | 2.641 | 5.455", "-1.03 | -3.74 | 1.437 | 3.895", "-0.72 | -2.61 | 0.634 | 2.678", "-0.40 | -1.46 | 0.179 | 1.753", "0.00 | 0.00 | 0.000 | 0.916", "0.25 | 0.91 | 0.057 | 0.537", "0.50 | 1.83 | 0.205 | 0.253", "0.75 | 2.74 | (0.335) | 0.068", "1.00 | 3.65 | (0.307) | 0.000", "1.37 | 4.99 | (0.491) | 0.184", "1.64 | 6.00 | (0.941) | 0.643", "1.91 | 6.97 | (1.731) | 1.444", "2.16 | 7.90 | (2.923) | 2.648"]}, "host_crystal": {"primitive_cell_Å": ["0.0000 0.0000 2.9532", "4.5962 0.0000 0.0000", "0.0000 4.5962 0.0000"], "supercell_matrix": [[3, 0, 2], [-3, 2, 0], [-3, 0, 2]], "nearest_image_Å": 12.8, "means_over_directions_in_r²SCAN": {"optical_permittivity": 7.0, "static_permittivity": 562.0, "mean_longitudinal_optical_phonon_meV": 95}, "masses_of_one_band_and_valley_in_HSE06": {"electron": {"density_of_states": 0.89, "harmonic_mean": 0.84}, "hole": {"density_of_states": 2.6, "harmonic_mean": 2.6}}}, "notes_on_the_results": {"notes_with_values_in_HSE06_unless_they_name_another_method": ["The search for starts, in HSE06 or r²SCAN, met a state a little under its own lowest Mn_Ti(+1), at this charge or another, in which the host had rearranged further or another defect had formed. That state wasn't taken as a start.", "In r²SCAN a carrier spread over the cell on relaxing, so there are no values.", "With no defect, this host traps two holes in HSE06 as an O–O bond, and this level is little deeper than that, if at all. "]}, "run_times": ["HSE06 relaxation and search for lower electronic states in our DFT code, 3 runs (144 atoms): 33 to 49 s each on one H100.", "HSE06 in our DFT code: both charges' relaxations, the points of both curves, and the searches for lower electronic states (144 atoms): 213 s on one H100.", "HSE06 relaxation of the perfect supercell, and band edges in the primitive cell, in our DFT code (144 atoms): 18 s on one H200.", "HSE06 electron–phonon couplings with the band edges in our DFT code (144 atoms): 87 s on one H100.", "DD-r²SCAN in our DFT code: both charges' relaxations, the points of both curves, and the searches for lower electronic states (144 atoms): 267 s on one H100.", "DD-r²SCAN relaxation of the perfect supercell, and band edges in the primitive cell, in our DFT code (144 atoms): 30 s on one H200.", "HISS in our DFT code: both charges' relaxations, the points of both curves, and the searches for lower electronic states (144 atoms): 306 s on one H100.", "HISS relaxation of the perfect supercell, and band edges in the primitive cell, in our DFT code (144 atoms): 29 s on one H100.", "r²SCAN in our DFT code: both charges' relaxations, the points of both curves, and the searches for lower electronic states (144 atoms): 840 s on 32 vCPUs (AMD EPYC 9755).", "r²SCAN relaxation of the perfect supercell, and band edges in the primitive cell, in our DFT code (144 atoms): 14 s on 32 vCPUs (AMD EPYC)."]}